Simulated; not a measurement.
{"formula": "Zn3P2S8", "space_group": "P-4n2", "property": "an insulator's quasiparticle gap, as photoemission measures it", "method": {"name": "G₀W₀, starting from the crystal as relaxed in r²SCAN", "program": "dft", "settings": {"start": "PBE"}, "as_run": ["G₀W₀ from PBE, by the DFT code, on the structure that r²SCAN relaxed in the DFT code, with the screening's full dependence on frequency and without spin–orbit coupling or phonons."], "by_quantity": ["band gap, least direct gap: G₀W₀ from PBE"], "in_general": "One step of many-body perturbation theory corrects a starting functional's band edges for screened exchange and correlation. Excitons, phonons and spin–orbit coupling, which usually lower absorption edges, are left out. Started from r²SCAN it averaged 0.1 eV above 24 simple solids' measured gaps, and started from HSE06 0.3, scattering by 0.2. From r²SCAN, shallow filled d levels left gaps too narrow, by 1.4 eV in CuCl and 0.5 in ZnO, probably partly because our basis is incomplete. The DFT code calculates the quasiparticle levels. Our own scripts extrapolate them in plane waves and k-points, interpolate the corrections onto the crystal's denser bands, and for heavy atoms may estimate spin–orbit coupling from its effect in r²SCAN.", "caveats": ["One step of GW depends on its start. From PBE it usually leaves gaps too narrow, most with shallow filled d levels, or where it more than doubles PBE's gap."]}, "notes": ["G₀W₀ from PBE, by the DFT code, on the structure that r²SCAN relaxed in the DFT code, with the screening's full dependence on frequency and without spin–orbit coupling or phonons."], "values": {"band_gap_by_G₀W₀_from_PBE_in_eV": 3.9, "least_direct_gap_by_G₀W₀_from_PBE_in_eV": 3.9, "excess_of_the_least_direct_gap_over_the_band_gap_by_G₀W₀_from_PBE_in_eV": 0}, "structure": {"cell": {"a": 7.833, "c": 9.096}, "sites": [["Zn", "2a", 0, 0, 0], ["Zn", "4h", 0, 0.5, 0.0154], ["P", "4f", 0.2423, 0.2577, 0.25], ["S", "8i", 0.0235, 0.7485, 0.8622], ["S", "8i", 0.0312, 0.237, 0.3749]], "relaxed_in": "r²SCAN", "starting_structure": "a measured one from the Crystallography Open Database"}, "notes_on_the_results": {"notes": ["Band gap by G₀W₀: 3.90 eV, direct, at Γ.", "In PBE, G₀W₀'s two edge states lie 2.39 eV apart. With bare exact exchange in place of PBE's exchange and correlation they would lie 9.8 eV apart, so screening takes back 5.9 eV. The quasiparticles' weights Z are 0.75 at the top and 0.78 at the bottom.", "Convergence: 8 k-points, with the screening and the empty bands cut off at 100 eV, give an unconverged 3.71 eV. Extrapolating the mesh, from 4 and 8 points, changes that by +0.04 eV. Extrapolating the basis, by runs with harder PAW files and cutoffs of up to 260 eV on a coarser mesh, and by a remainder that is fitted to higher cutoffs in small cells, changes it by +0.15 eV. The numerical error is about ±0.07 eV, mostly from the basis.", "Spin–orbit coupling changes r²SCAN's gap by under 0.02 eV."], "on_the_method": {"caveats": ["The numerical error is about ±0.07 eV, mostly from the basis."], "uncertainty_of_the_calculation": {"band gap": "0.07 eV"}}}, "run_times": {"this_calculation": ["G₀W₀@PBE quasiparticle energies with their ground state, 3 runs (26 atoms): from 78 s (1 k-point, 1,361 bands, 100 eV screening cutoff) to 9.8 min (4 k-points, 1,361 bands, 100 eV screening cutoff) on 4 vCPUs (AMD EPYC), summing to 14 min.", "G₀W₀@PBE quasiparticle energies with their ground state, 2 runs (26 atoms): 3.3 min (1 k-point, 2,804 bands, 165 eV screening cutoff) and 6.2 min (8 k-points, 1,361 bands, 100 eV screening cutoff) on 16 vCPUs (AMD EPYC).", "G₀W₀@PBE quasiparticle energies with their ground state (26 atoms, 1 k-point, 5,431 bands, 260 eV screening cutoff): 9.3 min on 60 vCPUs (AMD EPYC).", "r²SCAN single point with band energies (26 atoms, 3×3×3 k-mesh, bands at 1 k-point): 12 s on 4 vCPUs (AMD EPYC).", "r²SCAN+SOC single point with band energies (26 atoms, 3×3×3 k-mesh, with a search for the band edges over many further k-points): 24 s on 16 vCPUs (AMD EPYC).", "Together these used 13 vCPU-hours."]}}